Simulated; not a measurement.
{"formula": "Cs3AsS4", "space_group": "Pnma", "property": "point defect", "of": {"defect": "S vacancy", "site": ["S", "4c", 0.2129, 0.25, 0.746]}, "method": {"name": "r²SCAN+rVV10 supercell at one k-point, searched from several starting structures in PBEsol, corrected for its size, and set against HSE06's band edges", "program": "VASP 6.6.1, with our DFT code for the band edges and the permittivity, and pydefect 0.10.1 for the correction", "known_error": "Seven anion vacancies' levels were 0.6 eV from measured ones on average; formation energies were 0.5 eV off for Schottky and Frenkel pairs, nearly all in halides, and a like calculation of neutral oxygen vacancies was 0.8 eV off."}, "notes": ["The remaining notes are on the crystal's structure and ground state.", "The gap in r²SCAN+rVV10 is typically 20 to 30% too narrow, by our tests."], "caution": "Some of these results are doubtful; see the notes after them.", "structure": {"cell": {"a": 9.691, "b": 11.579, "c": 9.68}, "sites": [["Cs", "4c", 0.1577, 0.25, 0.0938], ["Cs", "8d", 0.0373, 0.5391, 0.2956], ["As", "4c", 0.2255, 0.25, 0.522], ["S", "4c", 0.018, 0.25, 0.4343], ["S", "4c", 0.2129, 0.25, 0.746], ["S", "8d", 0.1682, 0.5948, 0.9551]], "relaxed_in": "r²SCAN+rVV10", "starting_structure": "a calculated one from the Alexandria database"}, "values": {"host_band_gap_eV": 3.47, "stable_charges": [2, 1, 0], "further_charges_may_be_stable": true, "transition_levels": [{"charges": "+2/+1", "above_valence_band_eV": 0.19, "below_conduction_band_eV": 3.28}, {"charges": "+1/0", "above_valence_band_eV": 0.97, "below_conduction_band_eV": 2.5}], "formation_energy_with_fermi_level_at_valence_band_top_eV": {"+2": -0.98, "+1": -0.8, "0": 0.18}, "formation_energy_with_fermi_level_in_mid_gap_eV": 0.18, "growth_for_these_energies": {"favours_the_defect": "most", "chemical_potentials_from_elements_at_0_K_eV": {"S": -0.79}, "in_equilibrium_with": ["solid Cs₃AsS₃ (structure by analogy)"]}, "opposite_growth": {"chemical_potentials_from_elements_at_0_K_eV": {"S": -0.01}, "in_equilibrium_with": ["solid Cs₂AsS₅ (structure by analogy)", "solid CsS₃ from the Materials Project"], "adds_to_formation_energy_eV": 0.78}, "unpaired_electrons": {"+2": 0, "+1": 1, "0": 0}, "capture_of_a_carrier": {"charge_before": 1, "captures": "electron", "zero_phonon_line_eV": 2.5, "relaxation_energy_eV": 0.89, "mean_phonon_energy_meV": 34, "huang_rhys_factor": 26.3, "classical_barrier_to_nonradiative_capture_eV": 0.73, "emission_peak_if_radiative_eV": 1.61, "emission_width_at_300_K_eV": 0.54}}, "ground_state": {"method": "r²SCAN+rVV10", "program": "our DFT code", "energy_above_hull_meV_per_atom": 0, "magnetic_order": "none"}, "notes_on_the_results": {"notes": ["From another starting structure this defect rearranged the whole cell, so a lower form exists, its energies are upper limits, and its levels may be wrong.", "Charges from +2 to 0 were calculated, in a supercell of 64 atoms whose images lie 13.7 Å apart. There, at one mean-value k-point, away from Γ, VASP relaxed seven defect structures with PBEsol, and then, with r²SCAN+rVV10, the best at each charge that the defect held. A relaxation stops, often at its first step in the second functional, once it is predicted to gain under 4 meV more in the first or 8 meV in the second, and that gain is counted. One that runs out of steps may have up to 50 meV left. The size correction (after Kumagai and Oba) uses a static permittivity of 6.5 to 8.5 by axis. Of three sites it is on the one that is lowest at a charge of +2, by 0.12 and 0.13 eV in PBEsol. Its other charges were started only there, and on another site its levels may differ.", "Aligned by the mean electrostatic potential, HSE06's valence-band top lies 0.44 eV below r²SCAN+rVV10's, and its conduction-band bottom 0.33 eV above r²SCAN+rVV10's, whose gap is 2.70 eV with the supercell's settings. Unless it is said below, a deep level stays put while those edges move, so its depth changes by that edge's shift.", "At a charge of +2, its nearest As (at first 2.17 Å away) moves about 0.5 Å outwards. At a charge of +1, with one unpaired electron and 97% of the atoms' spin on one As and three S, its nearest As (at first 2.17 Å away) moves about 0.05 Å outwards. At a charge of 0, its nearest As (at first 2.17 Å away) moves about 0.2 Å inwards.", "At a charge of +1 the defect can capture an electron from the conduction-band bottom, which frees 2.50 eV. The atoms then move, by 5.7 amu^½ Å in mass-weighted distance, and give 0.89 eV to phonons, so the emission peaks at 1.61 eV. Of that relaxation, 0.22 eV is the correction for the cell's size, mostly for the ions' polarisation beyond it. The motion and its forces are only those within the cell. By the forces that set off that motion, the phonons' mean energy is 34 meV, and so the Huang–Rhys factor is 26. That makes the band 0.41 eV wide at half its height in the cold, and 0.54 eV at 300 K. The two states' parabolas cross 0.73 eV up, which is the classical barrier to capture without light. Any error in HSE06's gap passes into these energies. Stiff modes rule the phonons' mean energy, so the Huang–Rhys factor is a lower bound. The electron is taken from its band's edge, though by this method it first traps itself in this crystal, by 0.60 eV, which would lower the zero-phonon line by as much. In our tests in GaN, this method's emission peaks were 0.15 to 0.9 eV too low.", "No run was made at a negative charge, since the search stops where PBEsol shows no level of the defect's own for more electrons, so such a state isn't ruled out. That near the valence-band top, and at so high a charge, (+2/+1) may not lie in the gap at all, given the error of the correction for the cell's size.", "With the Fermi level less than 0.80 eV above the valence-band top its energy is below zero, so it would form until it had pushed the Fermi level back.", "The level (+2/+1) lies inside r²SCAN's own valence band, and would leave the gap if it moved with that edge to HSE06's. By this method, the last hole at a charge of +2 is bound hardly more deeply, if at all, than one that traps itself in the perfect crystal, which gains 0.51 eV with its self-interaction avoided. So it may belong or pass to the host, and that charge may not be stable. HSE06 often makes so wide a gap too narrow, by a few tenths of an eV or, in the widest, by over 2 eV, so levels may lie further from one edge or both than is given, and one just inside the true gap may be missed. The edges' error also passes into the formation energies of charged states, and of those with a shallow or localised carrier.", "The remark that a lower form exists rests on a run at a charge of −2, beyond the charges that were calculated here. So a further charge may be stable, but that doesn't show a lower form at any of these."]}, "run_times": {"this_property": ["Our DFT code, r²SCAN single point (32 atoms, 8 k-points): 21 s on 4 vCPUs (Intel Xeon).", "Our DFT code, r²SCAN single point (32 atoms, 36 k-points): 8 s on 16 vCPUs (AMD EPYC).", "Our DFT code, r²SCAN single point with band energies, 3 runs (32 atoms): from 9 s (3×3×3 k-mesh, bands at 4 k-points) to 41 s (8 k-points, bands at 46 k-points) on 16 vCPUs, summing to 64 s.", "Our DFT code, HSE06 single point (32 atoms, 4 k-points): 92 s on 32 vCPUs (Intel Xeon).", "Our DFT code, r²SCAN DFPT Γ-point phonons, permittivity and Born charges with their ground state (32 atoms, 3×3×3 k-mesh, further k-points of its own for the field's response): 3.9 min on 16 vCPUs (Intel Xeon).", "pydefect, finite-size charge corrections, 9 runs: 1 to 4 s each on 4 vCPUs, summing to 18 s.", "Its runs, timed or not, include those on the perfect crystal, and any on an element, but not those behind its hull of competing phases."]}}